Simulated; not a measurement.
{"film": "amorphous SnO₂", "guest": "La", "charge": "+3", "method": "Plane-wave PAW DFT in our DFT code, at Γ, in fixed periodic cells with one added atom of the guest. Many starts were proposed by a learned potential, and r²SCAN found every structure here, with a cutoff of 330 eV, coarse grids and a held total spin. Energies are single points at those structures, with a free spin and the program's search for lower electronic states, in r²SCAN, r²SCAN+rVV10 and PBEsol at 570 eV, and in HSE06 and DD-PBE0 at 510 eV. (The cutoffs are smooth, and the program's warnings quote their upper ends, 10% higher.) Another method may prefer another site, spin or path than r²SCAN's. DD-PBE0 is PBE0 with 1/ε∞ of exact exchange, here 0.23. A full shell with a wide gap was tested for a magnetic state only in r²SCAN. There is no spin–orbit coupling, and no thermal or zero-point term. A cell's highest filled and lowest empty Kohn–Sham levels are given where they lie at the guest, shifted for its images, which can put them outside the gap.", "cells": "The film is modelled by 6 periodic cells, with no surface, which were chosen from 8 for a low energy and a wide gap. First the learned potential PET-MAD-S 1.6 quenched them from the melt at a median rate of about 60 K/ps, with springs to keep hot anions from pairing. r²SCAN, in an earlier build of our DFT code, then aged each by keeping whichever of over 100 local disturbances lowered it, and r²SCAN+rVV10 relaxed it to zero stress. This record uses 2 of them.", "check_against_measurements": "This film and charge haven't been checked. In the method's main check, which it missed, singly charged ions' barriers in SiO₂ and As₂Se₃ were about a quarter too low. Six looser comparisons were from 56% too low to 31% too high, and four disputed or doubtful measurements were missed by factors of 2 to 9.", "known_errors": "Cells' barriers scatter by a median 21% of their mean. A missed chain leaves a barrier too high, and a missed site too low. Searched twice as hard from another seed, 11 barriers under 2.8 eV moved by a mean of 7% (37% at worst). Higher ones are usually too high: 11 moved by a mean of 12% (39% at worst), mostly downwards. The RPA, at r²SCAN's structures, differed from 113 full shells' barriers by a mean of 4%, and VASP's r²SCAN from 14 barriers by 1%. In cells four times as large, 9 barriers at charge +1 moved by a mean of 1.4%, and 3 other saddles weren't found again. Real films have rarer and deeper traps, and other defects, than a few small cells do.", "film_alone": {"atoms_in_a_cell": {"O": 70, "Sn": 35}, "density_g_per_cm3": 6.86, "r²SCAN_permittivity_at_Γ_as_a_median_of_three_cells": {"static": 14.66, "optical": 4.26}, "gap_at_Γ_eV": {"r²SCAN": 1.22, "r²SCAN+rVV10": 1.19, "PBEsol": 0.62, "HSE06": 2.26, "DD-PBE0": 2.8}}, "definitions": "A cell's barrier is the highest top on the lowest chain of hops found that takes the guest from its lowest site to a site at least 10 Å away, and counts from the lowest site. The search, in r²SCAN, pulled the guest from the low sites in many directions, ran elastic bands between some of them, converged the saddles that mattered, and relaxed to both sides of each. The other methods were run only at the first site and r²SCAN's one or two highest tops, so they can miss their own highest. It's that atom's own barrier, with no field and no other defect. The charge is the whole cell's, and the barrier has no correction for its images. The film's strain energy is that of its atoms as they stand, with the guest taken away, over the untouched film. Its lasting change compares the last site with the first, each emptied and relaxed. Two of the film's atoms count as bonded up to 0.33 Å over their covalent radii's sum, unless both are Si, Ge, B or P and they share two or more N, O or C neighbours. A bond is listed as broken or made only if their distance also changes by over 0.5 Å, and a metal's contacts with metals, Si or Ge aren't listed.", "this_charge's_mean_energy_over_the_stablest_at_mid-gap_eV": {"r²SCAN": 0.0, "HSE06": 0.0}, "mean_barrier_eV": {"r²SCAN": 4.98, "r²SCAN+rVV10": 4.99, "PBEsol": 4.48, "HSE06": 4.94, "DD-PBE0": 4.94}, "methods_spread_percent_of_r²SCAN's": 10, "methods_agree_on_the_cells'_order": true, "rates": {"about": "log₁₀ of the rate a second of such a move, from each method's mean barrier, with an assumed prefactor of 10¹³ a second, no field, and the film and the charge unchanged. An error of 0.2 eV is 1.5 powers of ten at 400 °C.", "100 °C": {"r²SCAN": -54.3, "r²SCAN+rVV10": -54.4, "PBEsol": -47.5, "HSE06": -53.7, "DD-PBE0": -53.7, "r²SCAN's_slowest_and_fastest_cells": [-57.4, -51.2]}, "400 °C": {"r²SCAN": -24.3, "r²SCAN+rVV10": -24.4, "PBEsol": -20.5, "HSE06": -24.0, "DD-PBE0": -24.0, "r²SCAN's_slowest_and_fastest_cells": [-26.0, -22.6]}}, "by_cell": {"cell 1": {"search": "7 paths that a learned potential proposed, 294 pulls and 11 bands met 167 sites and 42 converged saddles, in 16,478 force calls, of which the last 4,898 gained little or nothing.", "barrier_eV": {"r²SCAN": 5.21, "r²SCAN+rVV10": 5.25, "PBEsol": 4.73, "HSE06": 5.02, "DD-PBE0": 5.05}, "r²SCAN": {"lowest_site": {"film's_bonds_changed": {"broken": {"Sn–O": 11}, "made": {"Sn–O": 11}}, "neighbours_Å": "O 2.28, O 2.37, O 2.48, O 2.50, O 2.63, O 2.70, O 2.98, O 3.04", "guest's_Bader_charge_e": 2.25, "cell's_moment_μB": 0, "film's_strain_energy_eV": 4.24, "atoms_within_3.6_Å_of_the_guest_xyz": "O 0.26 1.93 -1.19; O -0.90 -2.15 -0.42; O 1.86 -0.94 1.36; O -1.85 1.20 1.17; O 0.65 1.30 2.19; O -0.62 -1.01 2.42; O -2.22 1.31 -1.50; O 1.65 -2.44 -0.76; Sn 3.25 -0.98 -0.08; Sn -1.13 1.07 3.16; O 2.78 -0.72 -2.07; Sn 1.27 -0.81 3.25; O -1.93 -0.98 -2.85; O 3.44 0.98 -0.35"}, "highest_top": {"distance_from_the_lowest_site_Å": 5.4, "film's_bonds_changed_since_then": {"broken": {"Sn–O": 17}, "made": {"Sn–O": 16}}, "neighbours_Å": "O 2.15, O 2.25, O 2.31, O 2.50, O 2.67, O 2.85, O 3.04, O 3.19", "guest's_Bader_charge_e": 2.11, "cell's_moment_μB": 0, "highest_filled_level": {"over_the_film's_valence_edge_eV": -0.46, "share_on_the_guest": 0.03}, "film's_strain_energy_eV": 7.13, "atoms_within_3.6_Å_of_the_guest_xyz": "O -0.92 -1.74 0.87; O 2.15 -0.66 -0.17; O -1.89 1.32 0.11; O 0.02 1.25 -2.16; O 0.30 -0.05 2.65; O 0.31 -1.35 -2.49; O -2.45 -0.56 -1.71; O 0.83 2.57 1.70; Sn 2.22 -0.65 -2.25; O 2.73 1.77 -0.15; Sn -1.10 2.88 1.06; Sn -3.27 -0.16 0.09; Sn 0.06 -2.35 2.46; Sn -1.22 0.05 -3.24; O 2.15 -1.77 2.16; Sn 1.84 1.19 2.76"}, "hops": [{"top_eV": 3.75, "neighbours_at_the_top_Å": "O 2.32, O 2.34, O 2.35, O 2.54, O 2.56, O 2.60, O 2.80, O 2.80", "next_site_eV": 2.26, "neighbours_there_Å": "O 2.32, O 2.34, O 2.37, O 2.50, O 2.58, O 2.67, O 2.67, O 2.92", "guest_moves_Å": 2.4, "film's_largest_move_Å": 2.9, "lesser_sites_passed": 4}, {"top_eV": 2.92, "neighbours_at_the_top_Å": "O 2.19, O 2.33, O 2.43, O 2.46, O 2.50, O 2.54, O 2.94", "next_site_eV": 2.41, "neighbours_there_Å": "O 2.34, O 2.37, O 2.41, O 2.42, O 2.48, O 2.61, O 2.96, O 3.02, O 3.12", "guest_moves_Å": 0.7, "film's_largest_move_Å": 1.4, "lesser_sites_passed": 1}, {"top_eV": 3.17, "neighbours_at_the_top_Å": "O 2.19, O 2.32, O 2.37, O 2.44, O 3.04, O 3.05, O 3.16, O 3.23", "next_site_eV": 1.41, "neighbours_there_Å": "O 2.23, O 2.46, O 2.46, O 2.47, O 2.51, O 2.55, O 2.56, O 2.88", "guest_moves_Å": 2.3, "film's_largest_move_Å": 2.1, "lesser_sites_passed": 1}, {"top_eV": 3.88, "neighbours_at_the_top_Å": "O 2.18, O 2.24, O 2.44, O 2.57, O 2.64, O 2.79, O 2.85, O 2.88, O 2.98", "next_site_eV": 2.09, "neighbours_there_Å": "O 2.33, O 2.38, O 2.42, O 2.44, O 2.45, O 2.48, O 2.52, O 2.71, O 2.85", "guest_moves_Å": 3.9, "film's_largest_move_Å": 1.5}, {"top_eV": 5.21, "neighbours_at_the_top_Å": "O 2.15, O 2.25, O 2.31, O 2.50, O 2.67, O 2.85, O 3.04, O 3.19", "next_site_eV": 0.96, "neighbours_there_Å": "O 2.26, O 2.41, O 2.46, O 2.49, O 2.62, O 2.77, O 2.81, O 2.81, O 2.89", "guest_moves_Å": 6.5, "film's_largest_move_Å": 2.2, "lesser_sites_passed": 6}, {"top_eV": 4.88, "top_is": "the highest point of a pull or a band, as no saddle converged", "neighbours_at_the_top_Å": "O 2.34, O 2.36, O 2.38, O 2.38, O 2.40, O 2.65, O 3.02, O 3.26", "next_site_eV": 2.49, "neighbours_there_Å": "O 2.34, O 2.40, O 2.45, O 2.52, O 2.63, O 2.76, O 2.77, O 2.81", "guest_moves_Å": 5.7, "film's_largest_move_Å": 2.6, "lesser_sites_passed": 1}], "film's_bonds_changed_at_the_end": {"broken": {"Sn–O": 24}, "made": {"Sn–O": 20}}, "lasting_change_in_the_film_eV": -1.11}}, "cell 2": {"search": "8 paths that a learned potential proposed, 272 pulls and 13 bands met 196 sites and 49 converged saddles, in 18,314 force calls, of which the last 4,393 gained little or nothing.", "barrier_eV": {"r²SCAN": 4.75, "r²SCAN+rVV10": 4.73, "PBEsol": 4.23, "HSE06": 4.86, "DD-PBE0": 4.83}, "r²SCAN": {"lowest_site": {"film's_bonds_changed": {"broken": {"Sn–O": 13}, "made": {"Sn–O": 13}}, "neighbours_Å": "O 2.23, O 2.44, O 2.46, O 2.52, O 2.57, O 2.60, O 2.65, O 2.89, O 3.17", "guest's_Bader_charge_e": 2.22, "cell's_moment_μB": 0, "film's_strain_energy_eV": 4.94, "atoms_within_3.6_Å_of_the_guest_xyz": "O -1.13 -1.36 -1.35; O 1.76 -1.63 0.45; O -1.44 1.00 1.73; O -0.78 2.36 -0.42; O 1.30 -0.69 -2.11; O 1.75 1.72 -0.85; O 0.02 -1.34 2.29; O -2.30 -1.52 0.87; O 1.33 1.77 2.28; Sn -0.07 0.45 3.30; Sn -0.17 -1.95 -2.97"}, "highest_top": {"distance_from_the_lowest_site_Å": 6.1, "film's_bonds_changed_since_then": {"broken": {"Sn–O": 16}, "made": {"Sn–O": 18}}, "neighbours_Å": "O 2.25, O 2.33, O 2.35, O 2.40, O 2.40, O 2.59, O 2.63, O 3.01", "guest's_Bader_charge_e": 2.1, "cell's_moment_μB": 0, "film's_strain_energy_eV": 5.88, "atoms_within_3.6_Å_of_the_guest_xyz": "O 1.62 -0.25 -1.54; O -1.16 0.27 -2.00; O -2.21 -0.54 0.57; O 0.07 -1.24 2.05; O 0.02 1.42 1.93; O -0.24 -2.50 -0.61; O 2.52 -0.02 0.76; Sn 0.57 1.10 -2.64; O -0.43 2.69 -1.27; Sn -1.59 0.20 2.61; Sn 1.74 -0.04 2.59; Sn -2.18 -2.12 -0.90; Sn 2.98 -1.57 -0.76"}, "hops": [{"top_eV": 4.26, "neighbours_at_the_top_Å": "O 2.20, O 2.25, O 2.38, O 2.51, O 2.53, O 2.79, O 3.28", "next_site_eV": 1.57, "neighbours_there_Å": "O 2.38, O 2.40, O 2.41, O 2.42, O 2.43, O 2.51, O 2.56, O 2.72", "guest_moves_Å": 2.8, "film's_largest_move_Å": 3.1, "lesser_sites_passed": 6}, {"top_eV": 4.75, "neighbours_at_the_top_Å": "O 2.25, O 2.33, O 2.35, O 2.40, O 2.40, O 2.59, O 2.63, O 3.01", "next_site_eV": 1.79, "neighbours_there_Å": "O 2.30, O 2.34, O 2.40, O 2.45, O 2.46, O 2.61, O 2.77, O 3.18", "guest_moves_Å": 5.2, "film's_largest_move_Å": 2.2, "lesser_sites_passed": 1}, {"top_eV": 3.98, "neighbours_at_the_top_Å": "O 2.29, O 2.29, O 2.30, O 2.42, O 2.53, O 3.07, O 3.07", "next_site_eV": 1.83, "neighbours_there_Å": "O 2.27, O 2.33, O 2.37, O 2.43, O 2.54, O 2.55, O 2.75, O 3.02", "guest_moves_Å": 2.4, "film's_largest_move_Å": 2.4, "lesser_sites_passed": 1}, {"top_eV": 2.63, "neighbours_at_the_top_Å": "O 2.18, O 2.35, O 2.45, O 2.45, O 2.53, O 2.56, O 2.66, O 3.22", "next_site_eV": 0.89, "neighbours_there_Å": "O 2.32, O 2.42, O 2.43, O 2.45, O 2.51, O 2.51, O 2.66, O 3.27", "guest_moves_Å": 0.3, "film's_largest_move_Å": 1.4}, {"top_eV": 4.4, "neighbours_at_the_top_Å": "O 2.22, O 2.27, O 2.54, O 2.71, O 2.76, O 2.78, O 2.86, O 3.30", "next_site_eV": 0.61, "neighbours_there_Å": "O 2.26, O 2.32, O 2.37, O 2.42, O 2.57, O 2.73, O 2.95, O 3.05", "guest_moves_Å": 2.9, "film's_largest_move_Å": 4.7, "lesser_sites_passed": 7}], "film's_bonds_changed_at_the_end": {"broken": {"Sn–O": 19}, "made": {"Sn–O": 22}}, "lasting_change_in_the_film_eV": -0.27}}}, "run_times": ["further relaxations at one charge, in r²SCAN at the searches' cutoff, in our DFT code, 2 runs (106 atoms): 3,899 to 4,083 s each on 8 vCPUs (Intel Xeon).", "a stretch of the search for hops, in r²SCAN at the searches' cutoff, in our DFT code, 8 runs (106 atoms): 811 to 7,905 s each on 16 vCPUs (AMD EPYC, AMD EPYC 9755, Intel Xeon, Intel Xeon 6975P-C).", "searches for saddles and their ends with a learned potential, and not DFT, 4 runs (106 atoms): 918 to 1,129 s each on one shared H100.", "saddles from proposed paths, in r²SCAN at the searches' cutoff, in our DFT code, 2 runs (106 atoms): 3,269 to 6,012 s each on 8 vCPUs (AMD EPYC, AMD EPYC 9755).", "bands that could complete a lower chain, in r²SCAN at the searches' cutoff, in our DFT code, 2 runs (106 atoms): 25 to 31 s each on one H100.", "a stretch of the search for hops, in r²SCAN at the searches' cutoff, in our DFT code, 2 runs (106 atoms): 434 to 528 s each on one H100.", "single points in r²SCAN, with the search for lower states, in our DFT code, 8 runs (105 to 106 atoms): 98 to 951 s each on 8 vCPUs (AMD EPYC 9755, Intel Xeon 6975P-C, Intel Xeon Platinum 8488C).", "single points in r²SCAN, then r²SCAN+rVV10, then PBEsol, with the search for lower states, in our DFT code, 4 runs (106 atoms): 111 to 134 s each on 8 vCPUs (AMD EPYC 9755).", "single points in HSE06, then DD-PBE0, with the search for lower states, in our DFT code, 4 runs (106 atoms): 27 to 34 s each on one H100.", "relaxations of the film with the guest taken out, in r²SCAN at the searches' cutoff, in our DFT code, 2 runs (105 atoms): 237 to 272 s each on 4 vCPUs (AMD EPYC 9755)."]}